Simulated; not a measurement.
{"formula": "ErPt2Si2", "space_group": "I4/mmm", "property": "electric field gradients and quadrupole couplings", "method": {"name": "r²SCAN", "program": "our DFT code", "known_error": "These runs use's own PAW data, which differ from the ground state's."}, "notes": ["The gradients are for atoms at rest. Vzz is the tensor's principal value of largest size.", "Spin–orbit coupling is left out, which can move the gradients at and beside Pt. In our tests it moved some heavy elements' by next to nothing, and Bi's in Bi₂Se₃ by over half.", "We haven't compared a gradient at Pt with measurement, so the known error doesn't cover it.", "In our tests on five metals of lanthanides with 4f in the core, each relaxed in both codes, our DFT code's and VASP's gradients at atoms other than the lanthanide and Pt differed by up to a quarter, and small ones and their asymmetries by more.", "The remaining notes are on the crystal's structure and ground state.", "Er is calculated as trivalent, with its 4f electrons held in the core, so their moment and levels are left out. Its PAW file is pslibrary's, regenerated with an added f projector that was set by agreement with VASP.", "The ground state's values with spin–orbit coupling are our DFT code's without it, plus the changes that VASP finds in r²SCAN, since our DFT code can't add it with our PAW files that hold 4f electrons in the core."], "caution": "Some of these results are doubtful; see the notes after them.", "structure": {"cell": {"a": 4.152, "c": 9.785}, "sites": [["Er", "2a", 0, 0, 0], ["Pt", "4d", 0, 0.5, 0.25], ["Si", "4e", 0, 0, 0.3823]], "relaxed_in": "r²SCAN", "starting_structure": "a calculated one from the Materials Project"}, "values": {"sites": {"Er": {"Vzz_1e21_V_per_m2": null}, "Pt": {"Vzz_1e21_V_per_m2": -3.82, "asymmetry": 0.0, "Vzz_axis": "along c"}, "Si": {"Vzz_1e21_V_per_m2": -0.15, "asymmetry": 0.0}}}, "ground_state": {"method": "r²SCAN", "program": "our DFT code", "energy_above_hull_meV_per_atom": 67, "magnetic_order_without_4f_moments": "none"}, "notes_on_the_results": {"notes": ["In 10²¹ V/m², Vzz comes out as −2.5 (asymmetry 0.00) at Er. That isn't given as a value, since the 4f electrons are frozen as a round shell, which leaves out their own gradient.", "By Löwdin's projections in our DFT code, Pt's d orbitals hold 9.01 electrons, and dxy + dx²−y² − (dxz + dyz)/2 − dz² is +0.01, with z along the axis of Vzz. These counts move charge from anions to cations, so they compare only between sites with like neighbours, and to about 0.03 electron. A positive imbalance makes Vzz more positive, but uneven p orbitals, which aren't counted, often outweigh it.", "The gradient at Pt is what is left of large parts that cancel.", "At Si, a coarser mesh of k-points may change the gradient by up to a quarter, or by 0.04 × 10²¹ V/m² where it is small.", "The remaining notes are on the crystal's structure and ground state.", "The crystal lies 67 meV per atom above another structure of this formula, one from the Materials Project in space group P4/nmm."]}, "run_times": {"this_property": ["Our DFT code, r²SCAN single point with electric field gradients (5 atoms, 4,800 k-points): 64 s on 4 vCPUs (Intel Xeon).", "Our DFT code, r²SCAN single point with electric field gradients on a coarser k-mesh as a check (5 atoms, 2,025 k-points): 14 s on 4 vCPUs (Intel Xeon).", "Our DFT code, r²SCAN single point (5 atoms, 1,125 k-points): 12 s on 4 vCPUs (AMD EPYC).", "Together these used 6.0 vCPU-minutes."]}}